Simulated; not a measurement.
{"formula": "Au13Al5", "space_group": "C2/m", "property": "Mössbauer parameters", "of": {"nucleus": "197Au"}, "method": {"name": "r²SCAN", "program": "dft", "known_error": "Those of linear gold(I) were 11 to 38% too small, and those of square-planar gold(III) up to 1.9 mm/s off, most of all where the measured one is near zero."}, "notes": ["Spin–orbit coupling is left out, which can move the gradients at and beside Au. In our tests it moved some heavy elements' by next to nothing, and Bi's in Bi₂Se₃ by over half."], "caution": "Some of these results are doubtful; see the notes after them.", "values": {"sites": {"Au1": {"isomer_shift_mm_per_s": null, "quadrupole_splitting_mm_per_s": 1.23, "Vzz_1e21_V_per_m2": 10.7, "asymmetry": 0.7, "Vzz_axis": "at 34° to its shortest bond (to Al)"}, "Au2": {"isomer_shift_mm_per_s": null, "quadrupole_splitting_mm_per_s": 0.98, "Vzz_1e21_V_per_m2": 8.55, "asymmetry": 0.7, "Vzz_axis": "at 47° to its shortest bond (to Al)"}, "Au3": {"isomer_shift_mm_per_s": null, "quadrupole_splitting_mm_per_s": -1.28, "Vzz_1e21_V_per_m2": -11.8, "asymmetry": 0.37, "Vzz_axis": "along c (towards a neighbouring Au)"}, "Au4": {"isomer_shift_mm_per_s": null, "quadrupole_splitting_mm_per_s": -0.72, "Vzz_1e21_V_per_m2": -6.63, "asymmetry": 0.42, "Vzz_axis": "towards a neighbouring Au"}, "Au5": {"isomer_shift_mm_per_s": null, "quadrupole_splitting_mm_per_s": 0.61, "Vzz_1e21_V_per_m2": 5.38, "asymmetry": 0.65, "Vzz_axis": "towards a neighbouring Al"}, "Au6": {"isomer_shift_mm_per_s": null, "quadrupole_splitting_mm_per_s": 0.6, "Vzz_1e21_V_per_m2": 5.6, "asymmetry": 0.2, "Vzz_axis": "at 63° to its shortest bond (to Al)"}, "Au7": {"isomer_shift_mm_per_s": null, "quadrupole_splitting_mm_per_s": 0.42, "Vzz_1e21_V_per_m2": 3.96, "asymmetry": 0.08, "Vzz_axis": "at 60° to its shortest bond (to Al)"}}}, "structure": {"cell": {"a": 26.324, "b": 4.238, "c": 5.654, "beta": 105.61}, "sites": [["Au", "2a", 0, 0, 0], ["Au", "4i", 0.1051, 0, 0.6408], ["Au", "4i", 0.2122, 0, 0.3234], ["Au", "4i", 0.2209, 0, 0.8257], ["Au", "4i", 0.3411, 0, 0.0172], ["Au", "4i", 0.4218, 0, 0.7094], ["Au", "4i", 0.4622, 0, 0.2493], ["Al", "2c", 0, 0, 0.5], ["Al", "4i", 0.1088, 0, 0.1103], ["Al", "4i", 0.3232, 0, 0.4657]], "relaxed_in": "r²SCAN", "starting_structure": "a calculated one from the Open Quantum Materials Database"}, "ground_state": {"method": "r²SCAN", "program": "dft", "energy_above_hull_meV_per_atom": 52, "magnetic_order": "none"}, "notes_on_the_results": {"notes": ["The parameters are for atoms at rest. Velocities are for the γ ray of 77.3 keV. The splitting has the sign of eQVzz, for the ground level's tabulated quadrupole moment Q of +547 mb (Stone, IAEA, INDC(NDS)-0833, 2021). A site's number counts its element's sites in the structure's order.", "At Au1 the isomer shift comes out as +1.41 mm/s.", "At Au1, a coarser mesh of k-points changes the quadrupole splitting by 0.09 mm/s.", "At Au2 the isomer shift comes out as +1.69 mm/s.", "At Au2, a coarser mesh of k-points changes the quadrupole splitting by 0.06 mm/s.", "At Au3 the isomer shift comes out as +2.10 mm/s.", "At Au4 the isomer shift comes out as −0.09 mm/s.", "At Au5 the isomer shift comes out as +0.80 mm/s.", "At Au5, a coarser mesh of k-points changes the quadrupole splitting by 0.04 mm/s.", "At Au6 the isomer shift comes out as +2.29 mm/s.", "At Au6, a coarser mesh of k-points changes the quadrupole splitting by 0.05 mm/s.", "At Au7 the isomer shift comes out as +0.73 mm/s.", "At Au7, a coarser mesh of k-points changes the quadrupole splitting by 0.04 mm/s.", "By Löwdin's projections in the DFT code, Au1's d orbitals hold 9.68 electrons, and dxy + dx²−y² − (dxz + dyz)/2 − dz² is +0.01, with z along the axis of Vzz; Au2's d orbitals hold 9.67 electrons, and dxy + dx²−y² − (dxz + dyz)/2 − dz² is +0.02, with z along the axis of Vzz; Au3's d orbitals hold 9.66 electrons, and dxy + dx²−y² − (dxz + dyz)/2 − dz² is −0.02, with z along the axis of Vzz. These counts move charge from anions to cations, so they compare only between sites with like neighbours, and to about 0.03 electron. A positive imbalance makes Vzz more positive, but uneven p orbitals, which aren't counted, often outweigh it.", "The isomer shift is against a source in Pt, from the density at the nucleus by a straight line that is fitted to the measured shifts of 12 sites. It misses those by nearly a fifth of their range, so the shift isn't given as a value."]}, "run_times": {"this_property": ["r²SCAN single point with electric field gradients (18 atoms, 648 k-points): 38 s on 16 vCPUs (Intel Xeon).", "r²SCAN single point with electric field gradients on a coarser k-mesh as a check (18 atoms, 288 k-points): 2.2 min on 4 vCPUs (Intel Xeon).", "r²SCAN single point (18 atoms, 288 k-points): 48 s on 16 vCPUs (Intel Xeon).", "Together these used 32 vCPU-minutes."]}}